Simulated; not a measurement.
{"formula": "Y3Rh2AgIn3", "space_group": "P-62m", "property": "surface energy and work function", "of": {"face": "(1 1 -2 0)", "terminations": ["2 Y, with In at 0.47 Å beneath it as cut", "Y, with Rh2Ag at 0.68 Å beneath it as cut"]}, "method": {"name": "r²SCAN on a slab", "program": "dft", "known_error": "In our r²SCAN tests, work functions were 0.2 eV too low on average and up to 0.7 (37 faces of 16 crystals), and five elements' mean surface energies within 21% of measurement; compounds' are untested."}, "notes": ["The surface stress is rough: in our test on one face of a metal, it went from 0.8 to 1.9 N/m with the mesh and the thickness.", "The slab's two sides differ, so its energy and stress are their means, and any pair of numbers is in the order of the terminations.", "The slab is bare and stoichiometric. A learned potential (PET-OMat) chose its cut and starting positions, from which r²SCAN relaxed it, with its middle held. A reconstruction may have been missed, and no other thickness was tried."], "structure": {"cell": {"a": 7.674, "c": 3.837}, "sites": [["Y", "3f", 0.4119, 0, 0], ["Rh", "2d", "1/3", "2/3", 0.5], ["Ag", "1a", 0, 0, 0], ["In", "3g", 0.7323, 0, 0.5]], "relaxed_in": "r²SCAN", "starting_structure": "a calculated one from the Open Quantum Materials Database", "slab": {"atoms": 27, "thickness_A": 11.5, "surface_cell": {"a": 3.84, "b": 13.29, "gamma": 90.0}}}, "values": {"mean_surface_energy_J_per_m2": 1.27, "work_function_eV": [3.31, 3.51], "mean_tensile_surface_stress_averaged_over_directions_N_per_m": 0.5, "outer_atoms_move_out_from_slab_middle_A": [{"Y": -0.27}, {"Y": -0.22}]}, "ground_state": {"method": "r²SCAN", "program": "dft", "energy_above_hull_meV_per_atom": 13, "magnetic_order": "none"}, "notes_on_the_results": {"notes": ["The cut breaks 15.7 Y–In (3.38 Å), 7.8 Y–Rh (3.01 Å), 5.9 Y–Ag (3.16 Å), 3.9 Ag–In (2.81 Å) and 3.9 Rh–In (2.84 Å) bonds per nm², for the two new faces together.", "Another cut of this face gives 1.28 J/m², as the mean of its two sides."]}, "run_times": {"this_property": ["The learned potential PET-OMat, first guess at the structure, which DFT may not use (9 atoms): 9 s on 4 vCPUs (AMD EPYC).", "The learned potential PET-OMat, screening and relaxations of candidate slabs, 3 runs (at most 112 atoms): from 39 s (1 face) to 3.4 min (9 faces) on 16 vCPUs (AMD EPYC), summing to 4.9 min.", "r²SCAN relaxation in a fixed cell, 6 runs (cell with vacuum): from 29 s (18 atoms, 50 k-points, 6 steps) to 8.1 min (72 atoms, 15 k-points, 5 steps) on 16 vCPUs, summing to 15 min.", "r²SCAN single point, 8 runs: from 31 s (18 atoms, 600 k-points) to 3.9 min (72 atoms, 28 k-points, cell with vacuum) on 16 vCPUs, summing to 14 min.", "r²SCAN single point, 3 runs (9 atoms): from 4.2 min (1,200 k-points) to 4.4 min (1,176 k-points) on 4 vCPUs (Intel Xeon), summing to 13 min.", "Together these used 9.9 vCPU-hours.", "These runs were for 6 cuts of its faces together."]}}